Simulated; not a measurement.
{"material": "amorphous SiO₂/largely crystalline HfO₂ with an oxide layer of 75% Al and 25% Sc", "family": "dipole layers between amorphous silica and largely crystalline hafnia", "design": {"dopant": "Sc", "codopant": "Al", "share": 75}, "added_cations_1e14_per_cm2": {"Al": 5.44, "Sc": 1.81}, "method": "Learned potentials made this structure. NEP89 quenched the two films, and PET-MAD relaxed them, and then, with every mass set to 25 u, melted the middle of the stack at 5000 K, held it at 3200 K for 4.5 ps, cooled it to 1400 K in 9 ps and then to 100 K, and relaxed it. r²SCAN at 500 eV (PAW, Γ point, dipole correction) then relaxed it for up to 12 steps, towards 0.12 eV/Å. Atoms tagged 0 stayed where the potentials put them, and those tagged 2 moved as one body. The undoped stacks' and crystalline oxides' values were calculated beforehand in the DFT code, with the same PAW files. A threshold shift is the vacuum step of a blank, which is the same stack with a layer of HfO₂, less this stack's.", "check_against_measurements": "This method missed its check: for six elements, differences between mean shifts were 0.32 V off, where 0.25 was allowed and predicting no change gives 0.44. That supports a large change's direction, and not its size. The other quantities are unchecked. Measured with Al alone, in other stacks: +40 mV for each 10¹⁴/cm² (Suarez-Segovia et al., IEEE Electron Device Letters), and +0.12 V for 0.56 nm of its oxide (Zheng et al., IEEE Transactions on Electron Devices, 2022). Measured with Sc alone, in other stacks: −0.05 V for a whole film of its oxide, with fixed charge taken out (Adachi et al., ECS Transactions 11(4), 157, 2007).", "limits": "There is no silicon channel, gate metal or fixed charge, and the layer was put at the interface by hand. The potentials have no explicit long-range electrostatics. PET-MAD's energies favour large dipoles more than r²SCAN's do, so it probably exaggerates differences between layers. The slab's free faces can set its gap. The melt's height is fixed by an assumed volume for each oxide, which the added thickness mostly repeats.", "note": "This is one small glass. Its step scatters from glass to glass by 0.6 to 1.2 V, depending on the layer, so only the mean of many is a prediction. A state's shares are as the DFT code divides it among the atoms, and another division would give other shares.", "zero_of_the_shifts": "The blank only adds HfO₂ to HfO₂, which should shift nothing, yet its vacuum step lies 0.26 ± 0.05 V from that of the stack with no layer, for an unknown cause. So the zero of these shifts is unsure by about that much, and those from the blank were mostly more negative than the measured ones.", "threshold_shift_of_all_cells_V": {"mean": 0.098, "standard_error": 0.076, "cells": 128, "mean_from_the_stack_with_no_layer": 0.363}, "r2SCAN": {"vacuum_step_hafnia_less_silica_eV": -4.494, "slab_gap_eV": 1.304, "highest_filled_state_shares": {"O": 0.96, "Si": 0.02, "Hf": 0.0, "Al": 0.02, "Sc": 0.0}, "lowest_empty_state_shares": {"O": 0.39, "Si": 0.0, "Hf": 0.61, "Al": 0.0, "Sc": 0.0}, "threshold_shift_V": 2.85, "largest_force_left_eV_per_angstrom": 0.656, "dopants": {"Al": {"effective_coordination_number": 3.92, "oxygen_bond_angstrom": 1.775, "share_of_its_oxygens_on_Si": 0.74, "share_of_its_oxygens_on_Hf": 0.43}, "Sc": {"effective_coordination_number": 4.6, "oxygen_bond_angstrom": 2.08, "share_of_its_oxygens_on_Si": 0.64, "share_of_its_oxygens_on_Hf": 0.55}}, "Si_O_Si_bridges": 36, "oxygens_on_one_Si": 24, "O_O_bonds": 0}, "structure_from_the_learned_potentials": {"cell_angstrom": [10.5, 10.5, 28.0], "elements": "O Si Si O O Si Si O O Si O O Si O O O O O Si O O O O O O O O O Si O O Si O O O Si Si O O O Si O O O Si O O Si O O Si Si Si O Si O O O O Si O O Si Si Si O Si Si O O O O O O Hf O Hf Hf O O O O Hf Hf O Hf O O O O O O Hf Hf O O Hf Hf O O Hf O O Hf Hf O O O O Hf Hf O O Hf O O Hf O O O O O Hf O O Hf O Hf O Hf O O O O Hf O O O Hf O O O O Hf O O Al Sc O O Al Al O O O Sc O Al Al O O Al O O", "tags": "01110100000101101000111101010101000000001111011110100011100101011101100111221122212122111222121122112212222111121121112212121211122222121122112111111111111111111111", "positions_angstrom": [[0.079, 10.281, 7.56], [9.592, 3.983, 13.472], [8.924, 6.957, 12.7], [3.246, 1.41, 9.378], [1.404, 2.57, 7.357], [6.804, 3.298, 8.987], [5.028, 10.358, 6.925], [2.867, 2.865, 5.246], [10.083, 4.404, 7.58], [9.795, 4.608, 5.969], [2.537, 8.238, 8.329], [8.084, 3.1, 9.876], [1.362, 2.436, 5.735], [1.406, 6.942, 10.337], [4.95, 0.262, 11.016], [9.0, 10.304, 5.401], [10.391, 7.565, 12.676], [5.268, 10.115, 8.504], [1.043, 3.939, 8.156], [8.203, 4.44, 5.618], [8.403, 9.075, 9.083], [6.246, 7.353, 9.84], [9.474, 3.015, 12.243], [0.496, 9.116, 9.937], [4.459, 1.349, 6.621], [10.488, 0.705, 16.198], [0.972, 0.906, 5.345], [5.549, 5.295, 11.604], [0.024, 10.211, 5.923], [3.447, 3.172, 11.327], [4.045, 9.175, 6.392], [4.775, 0.876, 9.517], [6.815, 3.069, 7.401], [0.403, 8.743, 5.402], [2.076, 5.134, 7.762], [9.358, 0.05, 8.613], [3.682, 5.298, 7.984], [0.218, 3.483, 5.208], [10.279, 6.094, 5.519], [7.656, 1.917, 5.282], [5.612, 5.846, 10.08], [1.87, 9.54, 12.452], [8.844, 5.409, 13.275], [2.739, 1.119, 13.473], [0.621, 7.326, 6.142], [4.076, 5.604, 9.524], [3.361, 4.975, 13.46], [6.268, 0.045, 11.919], [7.24, 1.352, 12.201], [2.228, 7.192, 5.931], [0.698, 9.756, 15.997], [4.264, 2.882, 6.092], [7.805, 0.562, 6.146], [8.265, 0.832, 7.692], [1.434, 0.634, 12.585], [5.714, 2.18, 9.472], [6.448, 4.863, 9.122], [6.435, 10.212, 6.142], [4.238, 3.925, 7.35], [3.863, 6.21, 14.361], [4.31, 6.599, 7.23], [1.364, 3.471, 9.67], [3.308, 7.849, 6.94], [2.404, 2.419, 10.379], [1.114, 7.889, 9.036], [9.456, 0.839, 10.011], [7.058, 3.302, 5.83], [7.585, 8.246, 10.232], [7.132, 9.343, 11.364], [5.545, 3.432, 5.213], [0.199, 7.421, 7.726], [0.112, 0.884, 13.439], [1.958, 7.291, 18.684], [5.09, 2.884, 13.593], [4.325, 3.8, 21.266], [0.443, 3.802, 22.74], [5.519, 8.814, 18.449], [3.297, 0.998, 17.051], [5.74, 5.554, 20.783], [3.211, 5.549, 20.978], [2.885, 0.298, 22.789], [6.949, 10.312, 18.427], [6.989, 2.049, 22.366], [3.527, 6.303, 17.681], [8.462, 5.55, 20.978], [6.99, 9.048, 22.367], [4.564, 0.924, 15.357], [8.657, 1.96, 17.722], [5.62, 10.3, 13.426], [8.134, 7.298, 22.79], [5.694, 3.802, 22.738], [5.738, 2.052, 20.781], [1.44, 4.37, 15.891], [1.74, 9.047, 22.368], [6.685, 2.387, 16.261], [9.728, 0.089, 19.189], [1.74, 5.548, 22.369], [4.326, 7.3, 21.267], [8.009, 7.741, 13.905], [9.95, 3.906, 19.107], [1.739, 2.049, 22.366], [0.444, 0.302, 22.74], [4.657, 1.693, 18.213], [9.577, 3.8, 21.266], [9.576, 7.301, 21.267], [0.443, 7.304, 22.742], [0.489, 2.053, 20.783], [8.16, 0.311, 14.685], [1.733, 0.832, 18.375], [0.406, 5.732, 18.626], [6.494, 5.611, 18.709], [3.212, 9.048, 20.978], [10.184, 5.427, 16.772], [8.702, 3.836, 16.862], [8.135, 0.298, 22.789], [2.776, 2.754, 15.859], [8.687, 8.94, 18.304], [4.79, 4.887, 18.141], [2.884, 7.296, 22.791], [3.211, 2.051, 20.977], [9.72, 7.35, 19.163], [8.461, 9.05, 20.978], [6.43, 1.498, 14.431], [2.886, 3.799, 22.792], [8.079, 8.586, 16.438], [9.575, 0.3, 21.265], [5.413, 5.958, 14.729], [6.634, 1.899, 18.214], [3.627, 9.692, 18.347], [4.325, 0.3, 21.265], [5.693, 0.304, 22.739], [0.491, 5.554, 20.784], [8.462, 2.051, 20.976], [5.693, 7.303, 22.742], [1.652, 9.259, 18.958], [0.49, 9.053, 20.782], [10.407, 8.966, 14.886], [7.167, 7.62, 18.832], [6.99, 5.548, 22.368], [5.74, 9.053, 20.783], [4.55, 7.233, 19.261], [7.26, 3.78, 18.737], [8.136, 3.798, 22.791], [10.494, 1.92, 18.478], [7.459, 5.513, 16.853], [8.856, 3.051, 14.782], [8.684, 9.086, 14.839], [3.536, 9.657, 13.932], [2.07, 4.854, 17.913], [0.364, 9.01, 17.445], [3.653, 2.254, 14.405], [8.679, 2.017, 11.047], [1.426, 1.449, 11.23], [8.368, 7.149, 11.19], [0.555, 4.21, 14.143], [6.782, 6.932, 15.596], [0.232, 3.05, 16.812], [4.442, 4.166, 12.317], [9.634, 1.337, 14.774], [2.321, 9.926, 15.804], [2.887, 6.002, 15.74], [0.927, 8.245, 11.466], [3.657, 7.75, 13.911], [5.199, 7.631, 16.859]]}, "structure_after_r2SCAN": {"cell_angstrom": [10.5, 10.5, 28.0], "elements": "O Si Si O O Si Si O O Si O O Si O O O O O Si O O O O O O O O O Si O O Si O O O Si Si O O O Si O O O Si O O Si O O Si Si Si O Si O O O O Si O O Si Si Si O Si Si O O O O O O Hf O Hf Hf O O O O Hf Hf O Hf O O O O O O Hf Hf O O Hf Hf O O Hf O O Hf Hf O O O O Hf Hf O O Hf O O Hf O O O O O Hf O O Hf O Hf O Hf O O O O Hf O O O Hf O O O O Hf O O Al Sc O O Al Al O O O Sc O Al Al O O Al O O", "tags": "01110100000101101000111101010101000000001111011110100011100101011101100111221122212122111222121122112212222111121121112212121211122222121122112111111111111111111111", "positions_angstrom": [[0.079, 10.281, 7.56], [9.702, 4.053, 13.349], [9.102, 6.956, 12.475], [3.318, 1.409, 9.409], [1.404, 2.57, 7.357], [6.862, 3.288, 8.972], [5.028, 10.358, 6.925], [2.867, 2.865, 5.246], [10.083, 4.404, 7.58], [9.795, 4.608, 5.969], [2.537, 8.238, 8.329], [8.195, 3.13, 9.795], [1.362, 2.436, 5.735], [1.504, 6.902, 10.28], [5.082, 0.196, 11.018], [9.0, 10.304, 5.401], [10.595, 7.44, 12.557], [5.268, 10.115, 8.504], [1.043, 3.939, 8.156], [8.203, 4.44, 5.618], [8.474, 9.047, 8.938], [6.309, 7.344, 9.792], [9.563, 3.042, 12.164], [0.528, 9.08, 9.94], [4.459, 1.349, 6.621], [10.76, 0.499, 16.212], [0.972, 0.906, 5.345], [5.558, 5.365, 11.603], [0.024, 10.211, 5.923], [3.491, 3.185, 11.31], [4.045, 9.175, 6.392], [4.839, 0.865, 9.524], [6.815, 3.069, 7.401], [0.403, 8.743, 5.402], [2.076, 5.134, 7.762], [9.358, 0.05, 8.613], [3.682, 5.298, 7.984], [0.218, 3.483, 5.208], [10.279, 6.094, 5.519], [7.656, 1.917, 5.282], [5.629, 5.861, 10.049], [2.003, 9.569, 12.35], [8.892, 5.47, 13.198], [3.135, 1.075, 13.173], [0.621, 7.326, 6.142], [4.099, 5.606, 9.521], [3.501, 4.808, 13.547], [6.5, -0.0, 11.768], [7.425, 1.332, 12.061], [2.228, 7.192, 5.931], [1.068, 9.699, 15.62], [4.264, 2.882, 6.092], [7.805, 0.562, 6.146], [8.265, 0.832, 7.692], [1.663, 0.685, 12.544], [5.813, 2.148, 9.528], [6.472, 4.837, 9.159], [6.435, 10.212, 6.142], [4.238, 3.925, 7.35], [4.112, 6.244, 14.094], [4.31, 6.599, 7.23], [1.393, 3.48, 9.67], [3.308, 7.849, 6.94], [2.448, 2.442, 10.349], [1.125, 7.863, 9.012], [9.508, 0.801, 10.012], [7.058, 3.302, 5.83], [7.698, 8.191, 10.069], [7.347, 9.309, 11.208], [5.545, 3.432, 5.213], [0.199, 7.421, 7.726], [0.588, 1.101, 13.636], [2.48, 7.132, 18.521], [5.382, 2.848, 13.43], [4.893, 3.79, 20.854], [1.011, 3.792, 22.328], [6.024, 8.937, 18.094], [3.841, 0.674, 16.783], [6.309, 5.544, 20.371], [3.779, 5.539, 20.566], [3.453, 0.288, 22.376], [7.656, 10.261, 18.129], [7.557, 2.038, 21.954], [3.991, 6.354, 17.342], [9.03, 5.54, 20.566], [7.558, 9.038, 21.954], [4.91, 0.786, 15.084], [9.063, 1.975, 17.381], [6.021, 10.199, 13.315], [8.702, 7.288, 22.378], [6.262, 3.792, 22.326], [6.306, 2.042, 20.368], [1.948, 4.348, 15.41], [2.308, 9.037, 21.955], [6.73, 2.156, 16.194], [10.323, 0.018, 18.79], [2.308, 5.538, 21.956], [4.894, 7.29, 20.855], [8.224, 7.909, 13.566], [10.479, 3.829, 18.652], [2.308, 2.039, 21.954], [1.012, 0.292, 22.327], [5.294, 0.565, 18.303], [10.145, 3.789, 20.854], [10.144, 7.291, 20.854], [1.011, 7.294, 22.33], [1.057, 2.043, 20.37], [8.564, 0.477, 14.57], [2.284, 0.724, 18.07], [0.967, 5.672, 18.249], [6.883, 5.714, 18.256], [3.78, 9.038, 20.566], [10.669, 5.397, 16.449], [9.179, 3.982, 16.719], [8.703, 0.288, 22.376], [3.163, 2.628, 15.675], [9.189, 8.879, 17.875], [5.182, 4.864, 17.821], [3.452, 7.286, 22.378], [3.779, 2.041, 20.565], [10.274, 7.315, 18.782], [9.029, 9.04, 20.566], [6.774, 1.467, 14.232], [3.454, 3.788, 22.379], [8.466, 8.566, 16.065], [10.143, 0.29, 20.853], [5.66, 6.002, 14.439], [7.162, 1.814, 18.031], [3.88, 9.181, 17.565], [4.893, 0.29, 20.853], [6.261, 0.294, 22.327], [1.059, 5.544, 20.371], [9.03, 2.041, 20.564], [6.261, 7.293, 22.329], [2.058, 9.1, 18.509], [1.058, 9.043, 20.37], [10.693, 9.061, 14.488], [7.665, 7.664, 18.487], [7.558, 5.538, 21.955], [6.308, 9.042, 20.371], [5.144, 7.239, 18.879], [7.705, 3.86, 18.382], [8.704, 3.788, 22.378], [11.004, 1.79, 17.97], [7.905, 5.558, 16.47], [9.003, 3.178, 14.697], [8.983, 9.223, 14.5], [3.85, 9.62, 13.509], [2.554, 4.794, 17.444], [0.892, 8.749, 16.972], [3.988, 2.127, 14.222], [8.799, 2.057, 10.951], [1.46, 1.477, 11.199], [8.544, 7.089, 10.972], [0.709, 4.303, 13.891], [7.192, 6.899, 15.148], [0.569, 2.899, 16.2], [4.578, 4.096, 12.249], [10.048, 1.579, 14.93], [2.651, 9.987, 15.377], [3.159, 6.244, 15.48], [1.097, 8.225, 11.388], [3.896, 7.688, 13.424], [5.796, 7.545, 16.578]]}, "run_times": ["melt and quench of 2 cells with the learned potential PET-MAD, 64 runs (164 atoms): 2,439 to 7,395 s each on 4 vCPUs (AMD EPYC, Intel Xeon).", "r²SCAN relaxation, 128 runs (164 atoms): 96 to 941 s each on 16 vCPUs (AMD EPYC, Intel Xeon).", "HSE06 single point, 4 runs (164 atoms): 360 to 808 s each on 16 vCPUs (AMD EPYC, Intel Xeon)."]}